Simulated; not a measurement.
{"formula": "CuMnIn2Te4", "space_group": "I-42m", "property": "lattice thermal conductivity", "of": {"temperature_K": 600}, "method": {"name": "the phonons' Boltzmann equation with three-phonon, four-phonon and isotope scattering but none by electrons or spins, and wave-like tunnelling between branches, on forces from r²SCAN+rVV10", "program": "The DFT code, phono3py 4.13 and FourPhonon 1.3, with our own scripts for the force constants", "known_error": "In our tests near 300 K, some in PBEsol, crystals that were too anharmonic for this method or had imaginary modes came out at 0.3 to 4 times the measured value."}, "notes": ["The crystal is taken as perfectly ordered, and any mixing of its elements on one kind of site, as in a solid solution, would usually lower the conductivity, and greatly if their masses differ widely.", "The forces are those of the ferromagnetic state that was calculated, at 0 K. Heat that the spins carry is left out, and so is their scattering of phonons. That scattering would lower the lattice's part, above all where the spins are disordered. In r²SCAN+rVV10 the crystal has no gap, or one of under 0.1 eV. Heat that electrons carry, which is most of a good metal's, is left out, and so is their scattering of phonons. In our test, InAs, InSb and black phosphorus, whose calculated gaps are under 0.1 eV, came within 13% of their measured conductivities. Cu, TiC and θ-TaN came within 15% of the lattice's part in published calculations that have that scattering, but W was 4 times as high. Al was about 2 to 3.5 times as high as published even without it. TiN, HfN, TaC and NbC, which were checked for their high values, were 4 to 9 times as high as published lattice parts.", "The supercells' electrons are smeared by 0.2 eV, which weakens any anomaly that comes from the Fermi surface.", "Wavevectors q are in the reciprocal axes of the conventional cell.", "The values leave out spin–orbit coupling.", "The remaining notes are on the crystal's structure and ground state.", "r²SCAN+rVV10 can give a metal moments that are too large, or that the real one lacks, and can choose the wrong order."], "caution": "Some of these results are doubtful; see the notes after them.", "structure": {"cell": {"a": 6.385, "c": 12.555}, "sites": [["Cu", "2a", 0, 0, 0], ["Mn", "2b", 0, 0, 0.5], ["In", "4d", 0, 0.5, 0.25], ["Te", "8i", 0.2425, 0.2425, 0.109]], "relaxed_in": "r²SCAN+rVV10", "starting_structure": "a calculated one from the Alexandria database"}, "values": {"conductivity_W_per_m_K": null}, "ground_state": {"method": "r²SCAN+rVV10", "program": "dft", "energy_above_hull_meV_per_atom": 104, "magnetic_order": "ferromagnetic"}, "notes_on_the_results": {"notes": ["The conductivity isn't settled, since in displacements as large as thermal motion's at 600 K the cubic forces are 36.2% of the harmonic ones, and we trust force constants of the lattice at rest only up to 30%. Its phonons' widths are on average 6.9% of their frequencies. The fitted force constants give no imaginary phonon.", "The solution itself came to 0.77 W/(m K), as a mean over directions. That and the figures below may be far off, and count as no values. In our tests, crystals that were too anharmonic mostly came out at 0.4 to 0.9 times their measured conductivities, but CuI at 4 times. The force constants were fitted to the forces in 140 randomly displaced supercells, without the long-range forces of Born charges, which need a gap.", "By direction, the solution came to 0.80 W/(m K) in the plane of a and b, and 0.71 along c.", "The heat capacity is 1.29 MJ/(m³ K). In displacements as large as classical thermal motion's, the cubic forces are 36% of the harmonic ones. The strongest bonds set that figure, which says little of a loosely held atom. Over all the modes, most of which carry little heat, the phonons' widths are on average 6.9% of their frequencies, and would be 3.4% without four-phonon scattering. Four-phonon collisions make 27% of the scattering of those that carry the heat.", "Half of the heat is carried by phonons below 27 cm⁻¹, and nine tenths below 74, in a spectrum that reaches 193 and whose widest gap runs from 175 to 188. Half is carried by free paths of over 9.8 nm, in modes that hold 1.9% of the heat capacity. Half is carried by phonons that are faster than 1.3 km/s, and half by those that live longer than 8.2 ps. These medians follow whichever modes still carry the heat, so more scattering can raise them.", "By frequency, in steps of 10 cm⁻¹ from zero, the shares of the heat are 8, 23, 28, 12, 10, 5, 3, 3, 3 and 2%, with 3% above 100. By branch, counted from the lowest at each wavevector, the first 6 carry 20, 23, 24, 2, 3 and 4%, and the other 18 together 24%.", "These are the 8 modes with the largest shares of the heat on this mesh of 1,210 wavevectors, each with its number of equivalent wavevectors, its frequency, speed and lifetime, and their joint share: branch 3 at q = (1/11, 0, 0), ×4, 15 cm⁻¹, 3.0 km/s, 40 ps, 5.3%; branch 3 at q = (0, 0, 1/5), ×2, 16 cm⁻¹, 3.0 km/s, 44 ps, 3.2%; branch 3 at q = (1/11, 0, 1/5), ×8, 22 cm⁻¹, 3.0 km/s, 14 ps, 3.2%; branch 3 at q = (1/11, 1/11, 1/5), ×8, 27 cm⁻¹, 3.0 km/s, 11 ps, 2.2%; branch 3 at q = (1/11, 1/11, 0), ×4, 20 cm⁻¹, 2.9 km/s, 19 ps, 2.1%; branch 1 at q = (1/11, 0, 1/5), ×8, 8 cm⁻¹, 1.2 km/s, 54 ps, 1.9%; branch 2 at q = (1/11, 0, 0), ×4, 8 cm⁻¹, 1.5 km/s, 48 ps, 1.6%; branch 2 at q = (2/11, 1/11, 1/5), ×16, 16 cm⁻¹, 1.3 km/s, 20 ps, 1.4%. The modes nearest Γ also stand for the longer waves that the mesh misses, so their shares, and those of the lowest frequencies, depend on the mesh. The four-phonon rates are sampled at random, so the lifetime and share of a mode that is scattered mostly that way can be far off.", "It would be 36% higher without four-phonon scattering, the same with one isotope of each element, and 1% lower by relaxation times, which treat every collision as resisting the flow. Tunnelling between modes gives 16% of it, or 0.12 W/(m K), which is left out of the shares of the heat above. Our own correction for the longest sound waves, which phono3py's mesh samples poorly, gives 9% of the conductivity. In grains of 100 nm, whose walls scatter every phonon, it is 0.65 W/(m K), or 84% as much. That includes 0.12 W/(m K) of tunnelling, which was calculated again with the walls' scattering added to the modes' widths. Of the heat in those grains, tunnelling aside, half is carried below 29 cm⁻¹ and nine tenths below 79, and the lowest three branches carry 61%. With tunnelling, the conductivity within such a grain is 0.69 W/(m K) along a, 0.69 along b and 0.59 along c. Tunnelling isn't calculated again for the mean values without four-phonon scattering and with one isotope of each element, but is held at 0.12 W/(m K).", "By the fitted force constants, the lowest optical mode at Γ is 37 cm⁻¹, moving the atoms mostly perpendicular to c, with 56% of its kinetic energy on Te and 26% on In; and the lowest mode of the waves that double the cell, at q = (1/2, 1/2, 0), is 25 cm⁻¹, moving the atoms mostly perpendicular to c, with 51% of its kinetic energy on In and 49% on Te. Under 40 cm⁻¹ the fit can be off by tens of cm⁻¹, and can hide a weak instability. A mode can be low because its atoms are heavy, so these shares needn't show which atom is held most loosely.", "At 600 K its phonons are strongly damped. Heat then also shifts their frequencies, which is left out, and can change the value by a third or more.", "A separate calculation of its harmonic spectrum, by frozen waves, found no imaginary mode at its own wavevectors."]}, "run_times": {"this_property": ["Drawing of randomly displaced supercells: 1 s on 4 vCPUs (AMD EPYC).", "r²SCAN+rVV10 single point, 144 runs (spin-polarised): from 33 s (24 atoms, 16 k-points) to 4.0 min (40 atoms, 60 k-points) on 16 vCPUs (Intel Xeon), summing to 3.5 h.", "phono3py and FourPhonon, phonon Boltzmann transport with three-phonon scattering and randomly sampled four-phonon processes, after a fit of force constants to given forces (8 atoms, 1,210 three-phonon q-points): 2.7 min on 16 vCPUs (AMD EPYC).", "Together these used 57 vCPU-hours."]}}